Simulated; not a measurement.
{"formula": "Ti4CuAlN2", "space_group": "P-6m2", "property": "Bader charges", "method": {"name": "r²SCAN, with Bader's analysis of the density", "program": "our DFT code", "known_error": "In our tests on over 100 crystals, our DFT code's and VASP's mean charges of an element differed by 0.01 e in the median, and by about 0.3 e at most, in perchlorates, where our DFT code's match a calculation with all the electrons."}, "notes": ["Sites are numbered by element in the order of the structure's list, and are given only where an element's atoms differ by 0.05 e or more.", "A Bader charge is not an oxidation state: in a salt it's usually smaller, and in an alloy it also counts how the atoms share the space.", "Our own script averages the atoms' charges, and gives any maximum of the density on a bond between two like atoms of a non-metal or metalloid to those atoms.", "Electrons between the atoms, as in an electride, count as an atom's unless the density has a maximum there."], "values": {"mean_charges_e": {"Ti": 1.42, "Cu": -1.07, "Al": -0.84, "N": -1.88}, "charges_of_unlike_sites_e": {"Ti1": 1.35, "Ti2": 1.49}, "mean_basin_volumes_Å3": {"Ti": 9.9, "Cu": 19.1, "Al": 20.7, "N": 11.1}}, "structure": {"cell": {"a": 2.973, "c": 13.288}, "sites": [["Ti", "2g", 0, 0, 0.3317], ["Ti", "2h", "1/3", "2/3", 0.1567], ["Cu", "1a", 0, 0, 0], ["Al", "1d", "1/3", "2/3", 0.5], ["N", "2i", "2/3", "1/3", 0.2436]], "relaxed_in": "r²SCAN", "starting_structure": "a calculated one from the Open Quantum Materials Database"}, "ground_state": {"method": "r²SCAN", "program": "our DFT code", "energy_above_hull_meV_per_atom": 65, "magnetic_order": "none"}, "run_times": {"this_property": ["Our DFT code, r²SCAN single point with Bader charges (8 atoms, 1,156 k-points): 24 s on 4 vCPUs (AMD EPYC)."]}}